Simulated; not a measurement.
{"formula": "Ca6Sb2AsP", "space_group": "P2_1/c", "property": "point defect", "of": {"defect": "Fe on Ca's site", "site": ["Ca", "4e", 0.3712, 0.0525, 0.2526]}, "method": {"name": "r²SCAN+rVV10 supercell at one k-point, searched from several starting structures in PBEsol, corrected for its size, and set against HSE06's band edges", "program": "VASP 6.6.1, with our DFT code for the band edges and the permittivity, and pydefect 0.10.1 for the correction", "known_error": "Twenty-nine levels of Ti to Cu, nearly all in tetrahedral semiconductors, were 0.2 eV from measured ones on average, but both in gaps of over 3.5 eV were 0.8 too high; formation energies were 0.5 eV off for Schottky and Frenkel pairs, nearly all in halides, and a like calculation of neutral oxygen vacancies was 0.8 eV off."}, "notes": ["Charges from +4 to −2 were calculated, in a supercell of 60 atoms whose images lie 10.8 Å apart. There, at one mean-value k-point, away from Γ, VASP relaxed 38 defect structures with PBEsol, and then, with r²SCAN+rVV10, the best at each charge that the defect held. A relaxation stops, often at its first step in the second functional, once it is predicted to gain under 4 meV more in the first or 8 meV in the second, and that gain is counted. One that runs out of steps may have up to 50 meV left. The size correction (after Kumagai and Oba) uses a static permittivity of 16 to 28 by axis. Of three sites it is on the one that is lowest at a charge of 0, by 0.35 and 0.40 eV in PBEsol. Its other charges were started only there, and on another site its levels may differ.", "The remaining notes are on the crystal's structure and ground state.", "The gap in r²SCAN+rVV10 is typically 20 to 30% too narrow, by our tests."], "caution": "Some of these results are doubtful; see the notes after them.", "values": {"host_band_gap_eV": 1.69, "stable_charges": [2, 1, 0, -1], "transition_levels": [{"charges": "+2/+1", "above_valence_band_eV": 0.06, "below_conduction_band_eV": 1.63}, {"charges": "+1/0", "above_valence_band_eV": 0.72, "below_conduction_band_eV": 0.97}, {"charges": "0/-1", "above_valence_band_eV": 1.48, "below_conduction_band_eV": 0.21}], "formation_energy_with_fermi_level_at_valence_band_top_eV": {"+3": 1.44, "+2": 1.23, "+1": 1.29, "0": 2.01, "-1": 3.49, "-2": 5.6}, "formation_energy_with_fermi_level_in_mid_gap_eV": 2.01, "growth_for_these_energies": {"favours_the_defect": "most", "chemical_potentials_from_elements_at_0_K_eV": {"Fe": 0.0, "Ca": -1.14}, "in_equilibrium_with": ["the phases into which the crystal would decompose, in its place", "elemental Fe", "solid Ca₃As₂ from our own calculations", "solid Ca₁₆Sb₁₁ from Alexandria", "solid Ca₅Sb₂As (structure by analogy)"]}, "unpaired_electrons": {"+2": 4, "+1": 5, "0": 4, "-1": 3}, "capture_of_a_carrier": {"charge_before": 1, "captures": "electron", "zero_phonon_line_eV": 0.97, "relaxation_energy_eV": 0.29, "mean_phonon_energy_meV": 22, "huang_rhys_factor": 13.1, "classical_barrier_to_nonradiative_capture_eV": 0.4, "emission_peak_if_radiative_eV": 0.68, "emission_width_at_300_K_eV": 0.3}}, "structure": {"cell": {"a": 7.446, "b": 7.862, "c": 12.933, "beta": 125.13}, "sites": [["Ca", "4e", 0.1357, 0.1926, 0.4413], ["Ca", "4e", 0.251, 0.6976, 0.4402], ["Ca", "4e", 0.3712, 0.0525, 0.2526], ["Sb", "4e", 0.2296, 0.0696, 0.7498], ["As", "2a", 0, 0, 0], ["P", "2d", 0.5, 0, 0.5]], "relaxed_in": "r²SCAN+rVV10", "starting_structure": "a calculated one from the Alexandria database"}, "ground_state": {"method": "r²SCAN+rVV10", "program": "our DFT code", "energy_above_hull_meV_per_atom": 13, "magnetic_order": "none"}, "notes_on_the_results": {"notes": ["Aligned by the mean electrostatic potential, HSE06's valence-band top lies 0.17 eV below r²SCAN+rVV10's, and its conduction-band bottom 0.10 eV above r²SCAN+rVV10's, whose gap is 1.43 eV with the supercell's settings. These values leave out spin–orbit coupling, which narrows the ground state's gap by 0.07 eV. Unless it is said below, a deep level stays put while those edges move, so its depth changes by that edge's shift.", "At a charge of 0, with four unpaired electrons and 95% of the atoms' spin on one Fe, it has 1 P at 2.40 Å, 1 As at 2.63 Å and 2 Sb at 2.73 to 2.86 Å, where Ca had 1 P at 2.79 Å, 1 As at 2.84 Å and 2 Sb at 3.14 Å, and lies 0.3 Å off the site, and one Sb atom has moved 0.7 Å towards the defect's site. At a charge of −1, with three unpaired electrons and 97% of the atoms' spin on one Fe, it has 1 P at 2.45 Å, 1 As at 2.61 Å and 2 Sb at 2.80 to 2.86 Å, where Ca had 1 P at 2.79 Å, 1 As at 2.84 Å and 2 Sb at 3.14 Å, and lies 0.3 Å off the site. At a charge of +1, with five unpaired electrons and 88% of the atoms' spin on one Fe, it has 1 P at 2.39 Å, 1 As at 2.52 Å and 2 Sb at 2.68 to 2.74 Å, where Ca had 1 P at 2.79 Å, 1 As at 2.84 Å and 2 Sb at 3.14 Å, and lies 0.3 Å off the site, and one Sb atom has moved 0.9 Å towards the defect's site. At a charge of +2, with four unpaired electrons and 93% of the atoms' spin on one Fe, it has 1 P at 2.34 Å, 1 As at 2.45 Å and 2 Sb at 2.63 to 2.67 Å, where Ca had 1 P at 2.79 Å, 1 As at 2.84 Å and 2 Sb at 3.14 Å, and lies 0.4 Å off the site, and one Sb atom has moved 1.0 Å towards the defect's site.", "These energies put the crystal 13 meV per atom above its competing phases of other formulas, which is within the functional's error, so it is taken as level with them, which narrows the chemical potentials' range or fixes them.", "At a charge of +1 the defect can capture an electron from the conduction-band bottom, which frees 0.97 eV. The atoms then move, by 2.7 amu^½ Å in mass-weighted distance, and give 0.29 eV to phonons, so the emission peaks at 0.68 eV. Of that relaxation, 0.11 eV is the correction for the cell's size, mostly for the ions' polarisation beyond it. The motion and its forces are only those within the cell. By the forces that set off that motion, the phonons' mean energy is 22 meV, and so the Huang–Rhys factor is 13. That makes the band 0.19 eV wide at half its height in the cold, and 0.30 eV at 300 K. The two states' parabolas cross 0.40 eV up, which is the classical barrier to capture without light. Any error in HSE06's gap passes into these energies. Stiff modes rule the phonons' mean energy, so the Huang–Rhys factor is a lower bound. This isn't the light of a transition within Fe's own d or f shells, which wasn't calculated. In our tests in GaN, this method's emission peaks were 0.15 to 0.9 eV too low.", "Where Fe has a partly filled d or f shell, its levels are less sure, since r²SCAN misplaces such a shell. That near the valence-band top, and at so high a charge, (+2/+1) may not lie in the gap at all, given the error of the correction for the cell's size.", "These numbers aren't settled, and are only for information. With the Fermi level at the valence-band top, the formation energy came out at 3.08 eV at a charge of +4.", "At a charge of +3 and −2, where it isn't stable, the last carriers may be the band's own, which only so small a cell holds near the defect. The level (+2/+1) lies inside r²SCAN's own valence band, and would leave the gap if it moved with that edge to HSE06's. An electron that might trap itself beside it wasn't sought. Only the nearest neighbours are listed, so longer bonds may be left out."]}, "run_times": {"this_property": ["Our DFT code, r²SCAN single point (20 atoms, 18 k-points): 20 s on 4 vCPUs (AMD EPYC).", "Our DFT code, r²SCAN single point (20 atoms, 72 k-points): 15 s on 16 vCPUs (AMD EPYC).", "Our DFT code, r²SCAN single point with band energies (20 atoms, 18 k-points, bands at 53 k-points): 15 s on 16 vCPUs (AMD EPYC).", "Our DFT code, r²SCAN single point with band energies (20 atoms, 18 k-points, bands at 5 k-points): 20 s on 4 vCPUs (AMD EPYC).", "Our DFT code, HSE06 single point (20 atoms, 24 k-points): 3.8 min on 32 vCPUs (AMD EPYC).", "Our DFT code, r²SCAN single point with band energies (20 atoms, 36 k-points, bands at 4 k-points): 11 s on 16 vCPUs (AMD EPYC).", "Our DFT code, r²SCAN DFPT Γ-point phonons, permittivity and Born charges with their ground state (20 atoms, 36 k-points, further k-points of its own for the field's response): 3.1 min on 16 vCPUs (Intel Xeon).", "pydefect, finite-size charge corrections, 39 runs: 2 to 4 s each on 4 vCPUs, summing to 1.7 min.", "Its runs, timed or not, include those on the perfect crystal, and any on an element, but not those behind its hull of competing phases."]}}